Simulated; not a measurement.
{"formula": "Y2NiZn3", "space_group": "Pmm2", "property": "plasma frequency and Fermi velocity", "method": {"name": "r²SCAN", "program": "The DFT code and BoltzTraP2 26.3.1", "known_error": "In our tests on 28 metals, its plasma frequencies missed the measured ones by 13% in the median and were mostly too high, most of all in the magnets Fe and FeSn, at 1.7 and 2.6 times the measured."}, "notes": ["BoltzTraP2 interpolated the bands from 750 irreducible k-points. The sums over the Fermi surface are at 300 K, without spin–orbit coupling. The plasma frequency is Drude's, unscreened. All electrons are taken to have one mean free path λ, which isn't calculated. Correlations that make electrons heavier are left out."], "values": {"plasma_frequency_eV": 4.65, "rms_fermi_velocity_1e5_m_per_s": 4.77, "resistivity_times_mean_free_path_1e-16_ohm_m2": 11.5, "lowest_plasma_frequency_eV": 4.18, "highest_plasma_frequency_eV": 5.12, "resistivity_times_mean_free_path_along_best_axis_1e-16_ohm_m2": 9.63, "resistivity_times_mean_free_path_along_worst_axis_1e-16_ohm_m2": 14.8}, "structure": {"cell": {"a": 3.601, "b": 4.301, "c": 7.452}, "sites": [["Y", "1a", 0, 0, 0], ["Y", "1b", 0, 0.5, 0.4616], ["Ni", "1c", 0.5, 0, 0.3106], ["Zn", "1c", 0.5, 0, 0.6413], ["Zn", "1d", 0.5, 0.5, 0.1465], ["Zn", "1d", 0.5, 0.5, 0.8094]], "relaxed_in": "r²SCAN", "starting_structure": "a calculated one from the Alexandria database"}, "ground_state": {"method": "r²SCAN", "program": "dft", "energy_above_hull_meV_per_atom": 36, "magnetic_order": "none"}, "notes_on_the_results": {"notes": ["The plasma frequency is 5.12 eV along a, 4.61 along b and 4.18 along c, with a root mean square of 4.65. On their own k-mesh, these sums have 0.70 states per eV and atom at the Fermi level.", "The resistivity times λ is 9.63 × 10⁻¹⁶ Ω m² along a, 11.2 along b and 14.8 along c, with a harmonic mean of 11.5."]}, "run_times": {"this_property": ["r²SCAN single point with band energies (6 atoms, 392 k-points, bands at 126 k-points): 17 s on 4 vCPUs (AMD EPYC).", "r²SCAN single point with band energies, 4 runs (6 atoms, 392 k-points): from 7 s (bands at 294 k-points) to 13 s (bands at 750 k-points) on 16 vCPUs (AMD EPYC), summing to 44 s.", "BoltzTraP2, band interpolation and Boltzmann transport, 3 runs (6 atoms, 7 bands): from 7 s (126 irreducible k-points) to 8 s (750 irreducible k-points) on 4 vCPUs (AMD EPYC), summing to 23 s.", "Together these used 14 vCPU-minutes."]}}